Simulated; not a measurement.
{"formula": "Hf3Ni4Bi4", "space_group": "I-42m", "property": "point defect", "of": {"defect": "Bi vacancy", "site": ["Bi", "4e", 0, 0, 0.2686]}, "method": {"name": "HSE06 supercell at one k-point, with the atoms held where r²SCAN left them after a search in PBEsol, and corrected for its size", "program": "VASP 6.6.1, with our DFT code for the band gap and the permittivities, our DFT code for the step to the valence-band top, and pydefect 0.10.1 for the correction", "known_error": "This sort of defect wasn't checked systematically, but donors' levels deeper than 0.1 eV were 0.3 eV from measured ones on average, and anion vacancies' 0.5 eV. Any check of this hybrid's levels against measurement, here or in the notes, used r²SCAN's step from the supercell's highest filled level to the valence-band top. None was repeated with the hybrid's own step, which is used here. That step is calculated in our DFT code, and is taken to be the same in VASP."}, "notes": ["This method has missed carriers that trap themselves on low-spin Co in its oxides, so it may miss one on Ni here, and a level near a band edge may in truth be deeper.", "The remaining notes are on the crystal's structure and ground state.", "Without spin–orbit coupling, the gap in r²SCAN of a compound of Pb, Bi or Po can be far wider than the real one, as it is in PbTe and Bi₂Te₃."], "caution": "Some of these results are doubtful; see the notes after them.", "values": {"host_band_gap_eV": 0.56, "stable_charges": [1, 0], "further_charges_may_be_stable": true, "transition_levels": [{"charges": "+1/0", "above_valence_band_eV": 0.33, "below_conduction_band_eV": 0.23}]}, "structure": {"cell": {"a": 6.18, "c": 12.161}, "sites": [["Hf", "2a", 0, 0, 0], ["Hf", "4d", 0, 0.5, 0.25], ["Ni", "8i", 0.2339, 0.2339, 0.1305], ["Bi", "4c", 0, 0.5, 0], ["Bi", "4e", 0, 0, 0.2686]], "relaxed_in": "r²SCAN", "starting_structure": "a calculated one from the Open Quantum Materials Database"}, "ground_state": {"method": "r²SCAN", "program": "our DFT code", "energy_above_hull_meV_per_atom": 0, "magnetic_order": "none"}, "notes_on_the_results": {"notes": ["Charges from +3 to −3 were calculated, in a supercell of 55 atoms whose images lie 11.5 Å apart. There, at one mean-value k-point, away from Γ, VASP relaxed 20 defect structures with PBEsol, and then, with r²SCAN, the best at each charge that the defect held. A relaxation stops, often at its first step in the second functional, once it is predicted to gain under 4 meV more in the first or 8 meV in the second, and that gain is counted. One that runs out of steps may have up to 50 meV left. The size correction (after Kumagai and Oba) uses a static permittivity of 24 to 25 by axis. Of two sites it is on the one that is lowest at a charge of +1, by 0.12 eV in PBEsol. Its other charges were started only there, and on another site its levels may differ.", "VASP then ran HSE06 on five of the defect's structures and on the perfect cell, with the atoms held. Those are the states that were stable in r²SCAN or might become so, and the hybrid hasn't tested any other charge. The valence-band top is the perfect cell's highest level, moved by HSE06's own step from its k-point to the true top, and the gap of 0.6 eV is HSE06's by our DFT code. These values leave out spin–orbit coupling, which hardly changes the ground state's gap. The step from the perfect cell's highest filled level to the valence-band top is 0.47 eV, by two HSE06 runs in our DFT code on r²SCAN's structures: the perfect supercell at its one k-point, and the crystal's own cell on a k-mesh. Having only one k-point shifts that level, usually downwards through the exact exchange, and counting the step from it cancels that error.", "A carrier that is widely spread in r²SCAN isn't shown to be localised in the hybrid. In so small a cell its exchange with itself and the size correction then make its level too deep, so that isn't settled.", "A charge of −1 isn't counted, since its last carriers may belong to the host, and stay near the defect only in so small a cell. But it may be a real state of the defect.", "As the Fermi level rises through the gap, the defect's charge seems to go from +1 to 0, then −1. (+1/0) lies 0.33 eV above the valence-band top and 0.23 eV below the conduction-band bottom. (0/−1) isn't settled, and came out 0.50 eV above the valence-band top and 0.05 eV below the conduction-band bottom.", "Counting from the valence-band top, the study from r²SCAN's energies, in the same gap, has (+1/0) at 0.34 eV; (0/−1) at 0.38 eV. Not all of that study's levels are settled.", "At a charge of +1, its 4 nearest Ni (at first 2.64 Å away) move about 0.1 Å inwards, and its 4 nearest Hf (at first 3.10 Å away) move by under 0.05 Å on average. At a charge of 0, with one unpaired electron and 62% of the atoms' spin on five Hf, its 4 nearest Ni (at first 2.64 Å away) move about 0.05 Å inwards, and its 4 nearest Hf (at first 3.10 Å away) move by under 0.05 Å on average. At a charge of −1, its 4 nearest Ni (at first 2.64 Å away) move by under 0.05 Å on average, and its 4 nearest Hf (at first 3.10 Å away) move about 0.05 Å inwards.", "At least one of VASP's SCFs in the hybrid diverged. Our script discards such an SCF and tries again, with gentler mixing or else by direct minimisation (ALGO = All), which the inputs here may not show. A retry can fail too, or end in an electronic state that isn't the lowest."]}, "run_times": {"this_property": ["Our DFT code, r²SCAN single point (11 atoms, 36 k-points): 15 s on 4 vCPUs (Intel Xeon).", "Our DFT code, HSE06 single point with band energies (11 atoms, 75 k-points, bands at 8 k-points): 2.6 min on 16 vCPUs (AMD EPYC).", "Our DFT code, r²SCAN single point with band energies (11 atoms, 75 k-points, bands at 4 k-points): 20 s on 4 vCPUs (Intel Xeon).", "Our DFT code, r²SCAN DFPT Γ-point phonons, permittivity and Born charges with their ground state (11 atoms, 5×5×5 k-mesh, 7×7×7 k-mesh for the density and further k-points of its own for the field's response): 3.6 min on 16 vCPUs (Intel Xeon).", "pydefect, finite-size charge corrections, 30 runs: 2 to 3 s each on 4 vCPUs (AMD EPYC), summing to 64 s.", "Our DFT code, HSE06 single point of the perfect supercell for the step to the valence-band top (55 atoms, 1 k-point): 82 s on 16 vCPUs (Intel Xeon).", "Our DFT code, HSE06 single point with band edges for the step to the valence-band top (11 atoms, 100 k-points): 2.0 min on 16 vCPUs (Intel Xeon).", "Its runs, timed or not, include those on the perfect crystal, and the semilocal search for the defect's structures."]}}